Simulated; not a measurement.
{"formula": "LaPd2Sn", "space_group": "Pnma", "property": "electric field gradients and quadrupole couplings", "method": {"name": "r²SCAN", "program": "our DFT code", "known_error": "In our tests on 74 crystals, 83 quadrupole couplings of various elements lay typically 10% from the measured ones, and within 25% four times in five, though small ones can be far off."}, "notes": ["The gradients are for atoms at rest. Vzz is the tensor's principal value of largest size. A coupling is the size of eQVzz/h, for the isotope's tabulated quadrupole moment Q (Stone, IAEA, INDC(NDS)-0833, 2021).", "Spin–orbit coupling is left out, which can move the gradients at and beside Sn. In our tests it moved some heavy elements' by next to nothing, and Bi's in Bi₂Se₃ by over half.", "The gradient at Pd is what is left of large parts that cancel. In our repeats of gradients over 0.3 × 10²¹ V/m² that passed our other checks, our DFT code's and VASP's sizes differed by over a quarter at 3 of 36 sites of Pd and 12 of 55 of Pt."], "caution": "Some of these results are doubtful; see the notes after them.", "structure": {"cell": {"a": 7.866, "b": 7.116, "c": 6.352}, "sites": [["La", "4c", 0.0343, 0.25, 0.1741], ["Pd", "8d", 0.1757, 0.0515, 0.5727], ["Sn", "4c", 0.3776, 0.25, 0.8277]], "relaxed_in": "r²SCAN", "starting_structure": "a calculated one from the Alexandria database"}, "values": {"sites": {"La": {"Vzz_1e21_V_per_m2": 3.37, "asymmetry": 0.17, "Vzz_axis": "along b", "isotope": "139La", "quadrupole_coupling_size_MHz": 16.8, "highest_NQR_line_MHz": 3.59}, "Pd": {"Vzz_1e21_V_per_m2": 9.06, "asymmetry": 0.91, "isotope": "105Pd", "quadrupole_coupling_size_MHz": 145, "highest_NQR_line_MHz": 38.9}, "Sn": {"Vzz_1e21_V_per_m2": 10.8, "asymmetry": 0.46}}}, "ground_state": {"method": "r²SCAN", "program": "our DFT code", "energy_above_hull_meV_per_atom": 0, "magnetic_order": "none"}, "notes_on_the_results": {"notes": ["At Pd and Sn, a coarser mesh of k-points may change the gradient by up to a quarter, or by 0.04 × 10²¹ V/m² where it is small.", "Where the asymmetry is near 1, Vzz's sign and axis say little."]}, "run_times": {"this_property": ["Our DFT code, r²SCAN single point with electric field gradients, 2 runs (16 atoms): 18 s (280 k-points) and 21 s (560 k-points) on 16 vCPUs (AMD EPYC)."]}}